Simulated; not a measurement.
{"formula": "AcInSn2Br8", "space_group": "P-1", "property": "Bader charges", "method": {"name": "r²SCAN+rVV10, with Bader's analysis of the density", "program": "our DFT code", "known_error": "In our tests on over 100 crystals, our DFT code's and VASP's mean charges of an element differed by 0.01 e in the median, and by about 0.3 e at most, in perchlorates, where our DFT code's match a calculation with all the electrons."}, "notes": ["Sites are numbered by element in the order of the structure's list, and are given only where an element's atoms differ by 0.05 e or more.", "A Bader charge is not an oxidation state: in a salt it's usually smaller, and in an alloy it also counts how the atoms share the space.", "Our own script averages the atoms' charges, and gives any maximum of the density on a bond between two like atoms of a non-metal or metalloid to those atoms.", "The values leave out spin–orbit coupling.", "The remaining notes are on the crystal's structure and ground state.", "The gap of a halide in r²SCAN+rVV10 is typically 25 to 35% too narrow, by our tests."], "structure": {"cell": {"a": 6.578, "b": 7.145, "c": 9.505, "alpha": 86.04, "beta": 85.03, "gamma": 89.89}, "sites": [["In", "1a", 0, 0, 0], ["Ac", "1b", 0, 0, 0.5], ["Sn", "2i", 0.5202, 0.5053, 0.2366], ["Br", "2i", 0.2471, 0.8346, 0.2554], ["Br", "2i", 0.2727, 0.8638, 0.7276], ["Br", "2i", 0.2562, 0.3594, 0.4742], ["Br", "2i", 0.2585, 0.366, 0.0648]], "relaxed_in": "r²SCAN+rVV10", "starting_structure": "a calculated one from the Alexandria database"}, "values": {"mean_charges_e": {"In": 0.76, "Ac": 2.17, "Sn": 1.21, "Br": -0.67}, "charges_of_unlike_sites_e": {"Br1": -0.69, "Br2": -0.69, "Br3": -0.68, "Br4": -0.61}, "mean_basin_volumes_Å3": {"In": 31.8, "Ac": 26.0, "Sn": 26.1, "Br": 40.7}}, "ground_state": {"method": "r²SCAN+rVV10", "program": "our DFT code", "energy_above_hull_meV_per_atom": 100, "magnetic_order": "none"}, "run_times": {"this_property": ["Our DFT code, r²SCAN+rVV10 single point with Bader charges (12 atoms, 90 k-points): 23 s on 16 vCPUs (Intel Xeon)."]}}